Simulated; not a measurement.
{"step": "C2H5* → CH3* + CH2*", "face": "β-Mo₂N(001)", "about": "Part of a network of reactions for the thermal atomic layer deposition of Mo2N on itself. The slab was cut from the crystal at rev-vdW-DF2's lattice (a = 4.244, c = 7.987 Å), and is 10.3 Å thick, with its lowest 67% of atoms held and Mo and N outermost. In rev-vdW-DF2 it had the lowest surface energy of 12 endings with the film's own formula, of 8 low-index faces that aren't polar, each in its smallest cell. In rev-vdW-DF2's tests of this slab with Cl, CO and an adatom, a finer k-mesh than the energies' moved an energy of adsorption by up to 0.03 eV (1.3%), a wider cell (where the site was the same) by 0.01 eV (0.4%), and more held layers by 0.01 eV (0.6%), where the percentages are of those energies' mean size. In rev-vdW-DF2 3.5% of the bulk crystal's phonon modes are imaginary, down to 125i cm⁻¹, so it may distort, though this slab didn't. By that functional's static energies this ending would take up more N wherever the film is stable, so a lone fragment here binds to a face that would probably be partly covered. Vibrations are taken on a rigid slab, so by the reduced mass the stretch of a bond to one of its N, other than H's, can be a quarter or more too low. The film is taken to be this form of the crystal, though it may grow in another, or be amorphous.", "method": "Plane-wave PAW DFT in our DFT code. rev-vdW-DF2 made the structures and vibrations, from starts that learned potentials proposed, and r²SCAN+rVV10, optB88-vdW and RPBE are single points on those structures. optB88-vdW is close kin to rev-vdW-DF2, so their agreement shows little, and RPBE has no dispersion, so it binds large fragments too weakly. A star marks what is adsorbed. Each fragment is alone in its cell on a clean face, where a film that grows is crowded and rough. Energies are electronic, with no zero-point energy unless they say so. The slab is Mo72N36, with its lowest 72 atoms held, in a cell of 1.08 nm² by 27.5 Å, with a dipole correction. Its k-mesh is 2×2 shifted for structures and 3×3 shifted for energies, which are extrapolated from a Gaussian smearing of 0.2 eV. Each energy had a search for lower electronic states. rev-vdW-DF2's also tested for a magnet, and the other methods have spin only where it found one. Wavenumbers are with the slab held still, so by the reduced mass the stretch of a bond to one of its atoms is too low, by up to about half where that atom is much the lighter. Reactants and products are each at their lowest found, and apart, from runs that aren't among those timed here. Atoms count as bonded within 1.22 times the sum of their covalent radii plus 0.1 Å, and hollows of different stacking aren't told apart.", "search": "The learned potential PET-MAD began 18 scans and 40 guesses with the bonds half made, and refined the lowest, which it also tried at 24 other places. Another learned potential climbed from 32 copies of the lowest tops. DFT tried 4 of the lowest paths, and a lower one may exist. Moves between sites and conformers are taken to be faster than the step. One calculator jumped between all these structures, which is the likely cause of any warning on its trajectory's energy.", "known_errors": ["Against 15 barriers of small molecules on Ru, Rh, Ir and NiAl, derived from measurements (three are those of functionals that match molecular beams, one of them RPBE), the mean absolute error was 0.41 eV (46% of the mean size) in rev-vdW-DF2, 0.50 (55%) in r²SCAN+rVV10, 0.35 (39%) in optB88-vdW and 0.16 (18%) in RPBE. On average rev-vdW-DF2 put the 7 from the gas 0.56 eV (77%) too low, the 5 splittings on the surface 0.29 eV (31%) too low and the 3 recombinations 0.28 eV (22%) too high. In rev-vdW-DF2, 29 differences between them of over 0.2 eV (0.87 on average) were 58% off, and 86% had the right sign. So rev-vdW-DF2 missed our pass mark (0.2 eV and 25%, with differences under 50% off and 85% right in sign). RPBE met it. Trends between faces are barely tested. No measured case had a halogen, a precursor or a large ligand, or was on Mo or a silicide.", "A random 162 steps were searched again on PET-MAD alone, about three times as hard and from another seed. In rev-vdW-DF2 its top was over 0.1 eV lower (about 14% of a typical barrier) in 24, and that much higher in 11. Only 10 of the lower ones were converged saddles that lead to the products, and those were at most 0.5 eV lower.", "As a test of the program alone, VASP made r²SCAN+rVV10 single points on the same structures for 1099 steps of smaller fragments without spin. Its barriers differed from our DFT code's by a mean 0.004 eV (0.6% of their mean size), and by at most 0.03."], "outcome": "The top is a saddle that was converged on DFT's forces, with a negative curvature along its mode. DFT relaxations from its two sides gave the structures before and after it. Those could stop at 0.05 eV/Å, so either may be a shelf and no true minimum.", "top_above_the_reactants_eV": {"rev-vdW-DF2": 1.09, "r²SCAN+rVV10": 1.25, "optB88-vdW": 1.15, "RPBE": 1.26, "range": "0.17 eV, 14% of their mean size (0.16 eV without RPBE)"}, "reaction_energy_eV": {"rev-vdW-DF2": -0.12, "r²SCAN+rVV10": -0.1, "optB88-vdW": -0.02, "RPBE": 0.15, "range": "0.27 eV, of values near zero (0.10 eV without RPBE)", "signs": "differ, but only by RPBE's"}, "rates": {"about": "By transition-state theory, at kT/h over the highest in free energy of the top and the two sides, with no tunnelling, diffusion or count of equivalent paths. Where two fragments meet, a constant is per site, and is to be multiplied by both coverages. The adsorbate's atoms vibrate harmonically on a rigid slab, with imaginary modes and those under 50 cm⁻¹ raised to that, which understates the entropy of what is loosely bound.", "°C": [200, 300, 400], "forward": {"rev-vdW-DF2_zero_point_change_to_the_top_eV": -0.13, "rev-vdW-DF2_prefactor_over_the_top_at_300_°C_per_s": "9.8e+12", "log10_rate_constant_per_s": {"rev-vdW-DF2": [2.6, 4.5, 5.8], "r²SCAN+rVV10": [1.0, 3.2, 4.7], "optB88-vdW": [2.0, 4.0, 5.4], "RPBE": [0.8, 3.0, 4.6], "range": [1.8, 1.5, 1.2], "range_without_RPBE": [1.6, 1.3, 1.1]}}, "backward": {"rev-vdW-DF2_zero_point_change_to_the_top_eV": 0.07, "rev-vdW-DF2_prefactor_over_the_top_at_300_°C_per_s": "8.3e+12", "log10_rate_constant_per_s": {"rev-vdW-DF2": [-0.8, 1.6, 3.3], "r²SCAN+rVV10": [-2.2, 0.5, 2.3], "optB88-vdW": [-0.4, 2.0, 3.6], "RPBE": [0.2, 2.4, 4.0], "range": [2.4, 1.9, 1.7], "range_without_RPBE": [1.8, 1.5, 1.3]}}}, "in_rev-vdW-DF2": {"apart": {"C2H5*": "C to 1 Mo; H to 1 Mo", "CH2*": "C to 4 Mo; H to 1 Mo", "CH3*": "C to 2 Mo; H to 1 Mo"}, "along_the_path": {"before": {"eV_against_the_top_on_the_structures_mesh": -1.04, "parting_C1–C4_Å": 1.52, "bonded": "C to 2 Mo; H to 1 Mo (×2); C to 1 Mo"}, "top": {"eV_against_the_top_on_the_structures_mesh": 0.0, "parting_C1–C4_Å": 2.06, "bonded": "C to 2 Mo; H to 1 Mo; C to 1 Mo"}, "after": {"eV_against_the_top_on_the_structures_mesh": -1.04, "parting_C1–C4_Å": 2.94, "bonded": "C to 4 Mo; H to 1 Mo; C to 1 Mo"}}, "at_the_top": {"bonds_to_the_slab_Å": {"C1–Mo(s)": [2.14, 2.27], "H2–Mo(s)": [2.09], "C4–Mo(s)": [2.33]}, "own_bonds_Å": {"C1–H2": 1.15, "C1–H3": 1.1, "C4–H5": 1.09, "C4–H6": 1.09, "C4–H7": 1.12}, "bader_charge_e": -0.67, "bader_charges_e": {"C1": -0.49, "H2": -0.02, "H3": 0.03, "C4": -0.23, "H5": 0.02, "H6": 0.02, "H7": 0.01}, "work_function_eV": {"clean": 4.15, "with_it": 3.88}, "d_band_centre_of_the_bonded_atoms_when_clean_eV": -0.3, "largest_move_of_a_slab_atom_Å": 0.21, "wavenumbers_cm-1": "589i 127 150 190 238 331 468 551 638 778 844 946 1142 1346 1366 1387 2407 2757 2960 3017 3090", "structure_Å": "C1 0.00 0.00 1.22; H2 -0.86 -0.61 1.70; H3 0.11 0.86 1.90; C4 1.45 -1.11 2.16; H5 1.84 -0.30 2.78; H6 0.76 -1.76 2.71; H7 2.31 -1.75 1.83; Mo(s) -1.43 -0.92 -0.29; Mo(s) 1.38 -0.88 -0.16"}}, "run_times": ["a search for a fragment's poses with the learned potential PET-MAD (115 atoms): 366 s on 16 vCPUs (Intel Xeon).", "a search for a step's saddles with the learned potential PET-MAD (115 atoms): 1,008 s on 16 vCPUs (AMD EPYC).", "rev-vdW-DF2 search for a saddle and its ends in our DFT code, with the learned potential PET-MAD choosing the steps, 2 runs (115 atoms): 562 to 825 s each on 16 vCPUs (AMD EPYC).", "rev-vdW-DF2 relaxation of a slab in our DFT code (108 atoms): 56 s on 16 vCPUs (AMD EPYC).", "rev-vdW-DF2 single point on a slab in our DFT code, with a search for lower electronic states, 3 runs (108 to 115 atoms): 31 to 1,487 s each on 16 vCPUs (AMD EPYC, Intel Xeon).", "r²SCAN+rVV10 single point on a slab in our DFT code, with a search for lower electronic states, 2 runs (108 to 115 atoms): 227 to 243 s each on 16 vCPUs (AMD EPYC).", "optB88-vdW single point on a slab in our DFT code, with a search for lower electronic states, 2 runs (108 to 115 atoms): 80 to 95 s each on 16 vCPUs (AMD EPYC, Intel Xeon).", "RPBE single point on a slab in our DFT code, with a search for lower electronic states, 2 runs (108 to 115 atoms): 77 to 122 s each on 16 vCPUs (Intel Xeon).", "searches for saddles and their ends with a learned potential, and not DFT (115 atoms): 17 s on one shared H100.", "rev-vdW-DF2 force constants of an adsorbate by finite differences in our DFT code, 2 runs (115 atoms): 387 to 702 s each on 16 vCPUs (AMD EPYC, Intel Xeon)."]}